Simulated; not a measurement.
{"formula": "GdNiZn", "space_group": "P-62m", "property": "magnetic moments under pressure", "method": {"name": "r²SCAN, from cells of slightly less and more volume with the shape and atoms relaxed, at 0 K", "program": "dft", "known_error": "In our tests of r²SCAN on three strongly magnetic metals, the net moment's fall with pressure was within 12% of the measured one in two of them, but three times too small in YFe₂, and in 29 crystals whose d ln m/d ln V was 1 or more, another meta-GGA found no magnetic order in half, and typically differed by a factor of two in the rest."}, "notes": ["The remaining notes are on the crystal's structure and ground state.", "r²SCAN can choose the wrong magnetic order in a metal."], "caution": "The crystal's structure or ground state is in some doubt; see the notes after the results.", "values": {"log_moment_slope_with_log_volume": 0.06, "hydrostatic_bulk_modulus_GPa": 90.5}, "structure": {"cell": {"a": 7.026, "c": 3.762}, "sites": [["Gd", "3f", 0.4125, 0, 0], ["Ni", "1a", 0, 0, 0], ["Ni", "2d", "1/3", "2/3", 0.5], ["Zn", "3g", 0.7632, 0, 0.5]], "relaxed_in": "r²SCAN", "starting_structure": "a calculated one from the Open Quantum Materials Database"}, "ground_state": {"method": "r²SCAN", "program": "dft", "energy_above_hull_meV_per_atom": 6, "magnetic_order": "antiferromagnetic", "kind_of_order_is_decided_in_this_method": false}, "notes_on_the_results": {"notes": ["With 2% less and more volume (steps of 0.02 in ln V), and the shape and atoms relaxed, in the same magnetic order, the pressure changes by +1.89 and −1.73 GPa, which is a bulk modulus of 90.5 GPa. Each 1% of volume changes a by 0.36% and c by 0.28%.", "The integral of the spin density's size, which is 2.49 μB per atom, changes by −0.12% when squeezed and by +0.12% when stretched, so d ln m/d ln V is 0.06.", "The remaining notes are on the crystal's structure and ground state.", "The magnetic order is undecided, since the lowest states are too close to rank with confidence."]}, "run_times": {"this_property": ["r²SCAN relaxation in a fixed cell, 8 runs (18 atoms, 300 k-points, spin-polarised): from 97 s (1 step) to 3.5 min (4 steps) on 16 vCPUs (AMD EPYC), summing to 21 min."]}}